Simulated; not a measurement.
{"material": "TiN(001) on Al₂O₃(01−12) (corundum structure)", "family": "metal films on oxides and halides", "design": {"metal": "TiN(001)", "substrate": "Al2O3(01-12)"}, "interface": "TiN(001) on Al₂O₃(01−12) (corundum structure)", "metal_structure": "rock salt", "model": "A clean film on a clean face, at 0 K. It is strained to a common cell with at least six of its atoms to a layer, and never to a smaller one or a multiple of that, even where the two lattices match, so it usually meets the face at many different sites. The work of adhesion is the work to part them, or twice the metal's surface energy if that is less. The contact angle follows from it by the Young–Dupré equation.", "method": "r²SCAN+rVV10 with PAW at 450 eV, in the DFT code. The learned potential PET-MAD searched for the face's reconstruction and the film's placing, and DFT relaxed the lowest that it found, with the ceramic's lower half held and the film's outer layers rigid. There is no dipole correction. Each material's crystal and surface energy, and an insulator's band edges, were calculated once beforehand, and aren't among this design's timed runs.", "check_against_measurements": {"summary": "The work of adhesion was compared with published wetting, mostly read at second hand (Harding 1970, Ogino 1973, Li 1992, Gladkikh 2015, and others). Nearly all is of liquid drops, whose works were divided by 0.78, the median ratio of the liquids' measured tensions to the calculated surface energies. On 46 pairs, changes were 0.73 J/m² off, against 0.84 for predicting none, but changes of substrate alone were no better than predicting none, and Fe, Co and Ni on silica came out about 1 J/m² too low. So the least change is supported only for a change of metal. A single contact angle, fitted to all pairs, does better, at 0.60. Pairs that reacted in the laboratory were left out, though some are allowed here, such as Ti on MgO. The angle was not scored, and the height and the barrier are unchecked. Three pairs that were found later, on Y₂O₃ and BaTiO₃, were missed by 0.4 to 0.6 J/m², and leave those figures nearly as they are. Only 16 of the listed crystals were compared, so the rest are unchecked, as are films of Sb, Bi and compounds.", "properties": {"work of adhesion": {"bar": "missed, with an error in a change of 0.73 J/m² where at most 0.45 was allowed, and 73% of signs right where 80% were needed", "least_change_taken_as_resolved": "0.8 J/m²"}}, "failed": {"a work of adhesion's change between two substrates": "an error in a change of 0.68 J/m², against a bar of 0.45 and 0.60 for predicting no change"}}, "warnings": ["The film is perfectly ordered, and none of its elements is let gather at a face. Its contact angle is only formal."], "work_of_adhesion_J_per_m2": 0.95, "work_to_part_J_per_m2": 0.95, "work_to_part_before_sides_relax_J_per_m2": 1.83, "work_to_part_by_PET_MAD_J_per_m2": 0.5, "given_back_as_sides_relax_J_per_m2": {"film": 0.45, "ceramic": 0.42}, "contact_angle_degrees": 118, "metal_surface_energy_J_per_m2": 1.78, "ceramic_surface_energy_mean_of_both_faces_J_per_m2": 2.17, "first_layer_above_highest_ceramic_atom_angstrom": 2.16, "first_layer_to_nearest_ceramic_atom": {"N–O": {"least_angstrom": 2.52, "mean_angstrom": 2.74, "film_atoms": 13, "film_atoms_near_the_least": 11, "near_means_within_angstrom": 0.35}, "N–Al": {"least_angstrom": 2.03, "mean_angstrom": 2.84, "film_atoms": 13, "film_atoms_near_the_least": 3, "near_means_within_angstrom": 0.35}, "Ti–O": {"least_angstrom": 2.13, "mean_angstrom": 2.73, "film_atoms": 13, "film_atoms_near_the_least": 6, "near_means_within_angstrom": 0.35}, "Ti–Al": {"least_angstrom": 2.87, "mean_angstrom": 3.03, "film_atoms": 13, "film_atoms_near_the_least": 13, "near_means_within_angstrom": 0.35}}, "in_the_top_angstrom_of_a_cell_of_the_bare_face": "4 O and 2 Al", "area_angstrom2": 121.7, "film_principal_strains": [0.0558, -0.0069], "angle_as_laid_between_film_shortest_in_plane_bond_and_face_shortest_repeat_degrees": 21.4, "k_mesh": [4, 2, 1], "electron_barrier_with_HSE06_edges_eV": 3.43, "ceramic_HSE06_gap_on_its_mesh_eV": 8.16, "barrier_range_over_the_middle_atoms_eV": 0.36, "barrier_definition": "The bulk's HSE06 conduction edge, lined up on the electrostatic potential at the slab's middle atoms, less the slab's r²SCAN+rVV10 Fermi level. The range is the span of those atoms' line-ups. That span is between single sites of a thin, relaxed slab, and isn't the mean's error. In 173 test designs the innermost atoms alone moved the mean by at most about 0.25 eV.", "bulk_HSE06_and_r2SCAN_edges_seconds_on_16_CPUs": 27, "structure_relaxed_by_PET_MAD": {"cell_angstrom": [[4.752, 5.12, 0.0], [-14.256, 10.241, 0.0], [0.0, 0.0, 28.626]], "elements": ["O", "O", "O", "O", "O", "O", "O", "O", "O", "O", "Al", "Al", "Al", "Al", "Al", "Al", "Al", "Al", "Al", "Al", "O", "O", "O", "O", "O", "O", "O", "O", "O", "O", "Al", "Al", "Al", "Al", "Al", "Al", "Al", "Al", "Al", "Al", "O", "O", "O", "O", "O", "O", "O", "O", "O", "O", "O", "O", "O", "O", "O", "O", "O", "O", "O", "O", "Al", "Al", "Al", "Al", "Al", "Al", "Al", "Al", "Al", "Al", "O", "O", "O", "O", "O", "O", "O", "O", "O", "O", "Al", "Al", "Al", "Al", "Al", "Al", "Al", "Al", "Al", "Al", "O", "O", "O", "O", "O", "O", "O", "O", "O", "O", "O", "O", "O", "O", "O", "O", "O", "O", "O", "O", "Al", "Al", "Al", "Al", "Al", "Al", "Al", "Al", "Al", "Al", "O", "O", "O", "O", "O", "O", "O", "O", "O", "O", "Al", "Al", "Al", "Al", "Al", "Al", "Al", "Al", "Al", "Al", "O", "O", "O", "O", "O", "O", "O", "O", "O", "O", "Ti", "Ti", "Ti", "Ti", "Ti", "Ti", "Ti", "Ti", "Ti", "Ti", "Ti", "Ti", "Ti", "N", "N", "N", "N", "N", "N", "N", "N", "N", "N", "N", "N", "N", "Ti", "Ti", "Ti", "Ti", "Ti", "Ti", "Ti", "Ti", "Ti", "Ti", "Ti", "Ti", "Ti", "N", "N", "N", "N", "N", "N", "N", "N", "N", "N", "N", "N", "N", "Ti", "Ti", "Ti", "Ti", "Ti", "Ti", "Ti", "Ti", "Ti", "Ti", "Ti", "Ti", "Ti", "N", "N", "N", "N", "N", "N", "N", "N", "N", "N", "N", "N", "N", "Ti", "Ti", "Ti", "Ti", "Ti", "Ti", "Ti", "Ti", "Ti", "Ti", "Ti", "Ti", "Ti", "N", "N", "N", "N", "N", "N", "N", "N", "N", "N", "N", "N", "N"], "positions_angstrom": [[-12.646, 9.134, 5.5], [-3.142, 9.134, 5.5], [-7.894, 9.134, 5.5], [1.61, 4.013, 5.5], [-3.142, 4.013, 5.5], [-8.739, 11.694, 5.5], [-3.987, 6.573, 5.5], [-8.739, 6.573, 5.5], [0.765, 1.453, 5.5], [0.765, 6.573, 5.5], [-7.263, 10.8, 5.905], [-2.511, 5.68, 5.905], [-7.263, 5.68, 5.905], [-12.015, 10.8, 5.905], [2.241, 5.68, 5.905], [-9.37, 13.361, 5.905], [-4.618, 8.24, 5.905], [-9.37, 8.24, 5.905], [0.134, 3.12, 5.905], [0.134, 8.24, 5.905], [-10.434, 9.716, 6.42], [-5.682, 4.595, 6.42], [-5.682, 9.716, 6.42], [3.822, 4.595, 6.42], [-0.93, 4.595, 6.42], [-6.199, 12.276, 6.42], [-1.447, 7.155, 6.42], [-6.199, 7.155, 6.42], [-10.951, 12.276, 6.42], [-1.447, 2.035, 6.42], [-11.865, 8.597, 7.186], [-2.361, 8.597, 7.186], [-7.113, 8.597, 7.186], [2.391, 3.477, 7.186], [-2.361, 3.477, 7.186], [-9.52, 11.157, 7.186], [-4.768, 6.037, 7.186], [-4.768, 11.157, 7.186], [-0.016, 0.916, 7.186], [-0.016, 6.037, 7.186], [-7.862, 10.417, 7.635], [-3.11, 5.297, 7.635], [-3.11, 10.417, 7.635], [-12.614, 10.417, 7.635], [1.642, 5.297, 7.635], [-8.772, 12.978, 7.635], [-4.019, 7.857, 7.635], [-8.772, 7.857, 7.635], [0.733, 2.736, 7.635], [0.733, 7.857, 7.635], [-5.49, 11.243, 8.912], [-0.738, 6.122, 8.912], [-5.49, 6.122, 8.912], [-10.242, 11.243, 8.912], [-0.738, 1.002, 8.912], [-11.143, 8.683, 8.912], [-1.639, 8.683, 8.912], [-6.391, 8.683, 8.912], [3.113, 3.562, 8.912], [-1.639, 3.562, 8.912], [-9.502, 13.032, 9.304], [-4.75, 7.911, 9.304], [-9.502, 7.911, 9.304], [0.002, 2.791, 9.304], [0.002, 7.911, 9.304], [-7.13, 10.471, 9.304], [-2.378, 5.351, 9.304], [-7.13, 5.351, 9.304], [-11.882, 10.471, 9.304], [2.374, 5.351, 9.304], [-8.048, 11.913, 9.998], [-3.296, 6.793, 9.998], [-8.048, 6.793, 9.998], [1.456, 1.672, 9.998], [1.456, 6.793, 9.998], [-8.584, 14.474, 9.998], [-3.832, 9.353, 9.998], [-8.584, 9.353, 9.998], [0.92, 4.233, 9.998], [-3.832, 4.233, 9.998], [-9.51, 10.797, 10.658], [-4.758, 5.671, 10.66], [-4.74, 10.797, 10.703], [-0.002, 0.553, 10.697], [0.003, 5.686, 10.705], [-7.122, 13.358, 10.678], [-2.371, 8.24, 10.68], [-7.135, 8.234, 10.682], [2.362, 3.121, 10.699], [-2.371, 3.113, 10.679], [-10.247, 7.457, 11.094], [-0.731, 7.471, 11.101], [-5.494, 7.474, 11.081], [-10.249, 12.599, 11.09], [-0.73, 2.33, 11.094], [-11.144, 10.034, 11.078], [-6.406, 4.913, 11.076], [-6.381, 10.021, 11.093], [3.097, 4.901, 11.104], [-1.613, 4.896, 11.1], [-7.823, 13.453, 12.379], [-3.126, 8.34, 12.375], [-7.869, 8.264, 12.368], [1.588, 3.175, 12.423], [-3.036, 3.154, 12.359], [-8.768, 10.862, 12.306], [-4.013, 5.716, 12.307], [-4.049, 10.874, 12.44], [-13.546, 10.836, 12.428], [0.71, 5.758, 12.431], [-11.887, 10.087, 12.779], [-2.425, 10.132, 12.777], [-7.091, 10.145, 12.778], [2.35, 5.02, 12.804], [-2.36, 4.924, 12.802], [-9.47, 12.695, 12.769], [-4.768, 7.56, 12.775], [-9.517, 7.496, 12.802], [-0.063, 2.398, 12.82], [0.075, 7.589, 12.793], [-10.434, 8.99, 13.573], [-0.967, 8.985, 13.52], [-5.675, 8.965, 13.615], [-10.484, 14.065, 13.55], [-0.886, 3.852, 13.703], [-6.164, 11.552, 13.625], [-1.445, 6.413, 13.62], [-6.228, 6.41, 13.539], [-10.985, 11.515, 13.579], [-1.44, 1.283, 13.593], [-7.157, 13.019, 14.195], [-2.479, 7.894, 14.055], [-7.224, 7.919, 14.07], [2.236, 2.771, 14.102], [-2.357, 2.764, 14.369], [-9.389, 10.484, 14.002], [-4.657, 5.314, 13.973], [-4.76, 10.45, 14.463], [0.025, 0.131, 14.173], [0.069, 5.442, 14.252], [-12.732, 9.479, 14.61], [-3.16, 9.549, 14.638], [-7.868, 9.644, 14.396], [1.636, 4.552, 14.573], [-3.182, 4.434, 14.414], [-8.7, 12.133, 14.382], [-3.985, 6.973, 14.395], [-8.726, 7.081, 14.631], [0.744, 1.82, 14.617], [0.771, 7.135, 14.538], [-5.379, 15.132, 17.041], [-6.347, 17.858, 17.044], [-0.175, 10.872, 17.02], [-1.283, 13.538, 16.995], [-2.551, 16.228, 16.895], [-8.222, 14.09, 16.794], [5.025, 6.646, 16.813], [3.714, 9.268, 16.981], [2.643, 11.951, 17.024], [-3.053, 9.606, 16.794], [-4.222, 12.434, 16.776], [6.755, 10.284, 16.751], [0.735, 7.968, 16.795], [-7.286, 15.999, 16.891], [5.872, 8.462, 16.895], [-2.156, 11.64, 16.792], [-3.376, 14.32, 16.901], [-4.468, 17.044, 16.914], [4.044, 4.561, 16.621], [2.876, 7.379, 16.493], [1.767, 10.065, 16.947], [0.706, 12.785, 16.936], [-0.434, 15.49, 16.513], [-6.318, 13.162, 16.611], [4.622, 11.096, 16.713], [-1.132, 8.813, 16.741], [-6.282, 13.115, 18.875], [-7.41, 15.913, 18.96], [-1.136, 8.835, 18.914], [-2.287, 11.576, 18.916], [-3.342, 14.306, 18.952], [-4.369, 17.157, 18.961], [4.005, 4.586, 18.862], [2.857, 7.236, 18.853], [1.755, 9.939, 18.968], [0.707, 12.854, 18.975], [-0.385, 15.568, 18.874], [5.812, 8.473, 18.944], [4.76, 11.192, 18.906], [-5.361, 15.126, 18.954], [-6.41, 17.914, 18.955], [-0.228, 10.82, 18.947], [-1.313, 13.572, 18.933], [-2.415, 16.294, 18.884], [-8.26, 13.977, 18.872], [4.892, 6.517, 18.877], [3.785, 9.226, 18.928], [2.706, 11.978, 18.95], [-3.138, 9.643, 18.882], [-4.264, 12.374, 18.866], [6.745, 10.415, 18.843], [0.857, 8.017, 18.859], [-5.34, 15.143, 21.013], [-6.436, 17.9, 21.013], [-0.222, 10.81, 21.013], [-1.319, 13.567, 21.013], [-2.415, 16.324, 21.013], [-8.264, 13.961, 21.013], [4.896, 6.477, 21.013], [3.799, 9.234, 21.013], [2.702, 11.992, 21.013], [-3.146, 9.628, 21.013], [-4.243, 12.386, 21.013], [6.723, 10.416, 21.013], [0.875, 8.053, 21.013], [-7.35, 15.931, 21.013], [5.809, 8.447, 21.013], [-2.233, 11.598, 21.013], [-3.329, 14.355, 21.013], [-4.426, 17.112, 21.013], [3.982, 4.508, 21.013], [2.885, 7.265, 21.013], [1.788, 10.022, 21.013], [0.692, 12.78, 21.013], [-0.405, 15.537, 21.013], [-6.254, 13.173, 21.013], [4.713, 11.204, 21.013], [-1.136, 8.841, 21.013], [-6.254, 13.173, 23.126], [-7.35, 15.931, 23.126], [-1.136, 8.841, 23.126], [-2.233, 11.598, 23.126], [-3.329, 14.355, 23.126], [-4.426, 17.112, 23.126], [3.982, 4.508, 23.126], [2.885, 7.265, 23.126], [1.788, 10.022, 23.126], [0.692, 12.78, 23.126], [-0.405, 15.537, 23.126], [5.809, 8.447, 23.126], [4.713, 11.204, 23.126], [-5.34, 15.143, 23.126], [-6.436, 17.9, 23.126], [-0.222, 10.81, 23.126], [-1.319, 13.567, 23.126], [-2.415, 16.324, 23.126], [-8.264, 13.961, 23.126], [4.896, 6.477, 23.126], [3.799, 9.234, 23.126], [2.702, 11.992, 23.126], [-3.146, 9.628, 23.126], [-4.243, 12.386, 23.126], [6.723, 10.416, 23.126], [0.875, 8.053, 23.126]]}, "structure_relaxed_by_DFT": {"cell_angstrom": [[4.752, 5.12, 0.0], [-14.256, 10.241, 0.0], [0.0, 0.0, 28.626]], "elements": ["O", "O", "O", "O", "O", "O", "O", "O", "O", "O", "Al", "Al", "Al", "Al", "Al", "Al", "Al", "Al", "Al", "Al", "O", "O", "O", "O", "O", "O", "O", "O", "O", "O", "Al", "Al", "Al", "Al", "Al", "Al", "Al", "Al", "Al", "Al", "O", "O", "O", "O", "O", "O", "O", "O", "O", "O", "O", "O", "O", "O", "O", "O", "O", "O", "O", "O", "Al", "Al", "Al", "Al", "Al", "Al", "Al", "Al", "Al", "Al", "O", "O", "O", "O", "O", "O", "O", "O", "O", "O", "Al", "Al", "Al", "Al", "Al", "Al", "Al", "Al", "Al", "Al", "O", "O", "O", "O", "O", "O", "O", "O", "O", "O", "O", "O", "O", "O", "O", "O", "O", "O", "O", "O", "Al", "Al", "Al", "Al", "Al", "Al", "Al", "Al", "Al", "Al", "O", "O", "O", "O", "O", "O", "O", "O", "O", "O", "Al", "Al", "Al", "Al", "Al", "Al", "Al", "Al", "Al", "Al", "O", "O", "O", "O", "O", "O", "O", "O", "O", "O", "Ti", "Ti", "Ti", "Ti", "Ti", "Ti", "Ti", "Ti", "Ti", "Ti", "Ti", "Ti", "Ti", "N", "N", "N", "N", "N", "N", "N", "N", "N", "N", "N", "N", "N", "Ti", "Ti", "Ti", "Ti", "Ti", "Ti", "Ti", "Ti", "Ti", "Ti", "Ti", "Ti", "Ti", "N", "N", "N", "N", "N", "N", "N", "N", "N", "N", "N", "N", "N", "Ti", "Ti", "Ti", "Ti", "Ti", "Ti", "Ti", "Ti", "Ti", "Ti", "Ti", "Ti", "Ti", "N", "N", "N", "N", "N", "N", "N", "N", "N", "N", "N", "N", "N", "Ti", "Ti", "Ti", "Ti", "Ti", "Ti", "Ti", "Ti", "Ti", "Ti", "Ti", "Ti", "Ti", "N", "N", "N", "N", "N", "N", "N", "N", "N", "N", "N", "N", "N"], "positions_angstrom": [[-12.646, 9.134, 5.5], [-3.142, 9.134, 5.5], [-7.894, 9.134, 5.5], [1.61, 4.013, 5.5], [-3.142, 4.013, 5.5], [-8.739, 11.694, 5.5], [-3.987, 6.573, 5.5], [-8.739, 6.573, 5.5], [0.765, 1.453, 5.5], [0.765, 6.573, 5.5], [-7.263, 10.8, 5.905], [-2.511, 5.68, 5.905], [-7.263, 5.68, 5.905], [-12.015, 10.8, 5.905], [2.241, 5.68, 5.905], [-9.37, 13.361, 5.905], [-4.618, 8.24, 5.905], [-9.37, 8.24, 5.905], [0.134, 3.12, 5.905], [0.134, 8.24, 5.905], [-10.434, 9.716, 6.42], [-5.682, 4.595, 6.42], [-5.682, 9.716, 6.42], [3.822, 4.595, 6.42], [-0.93, 4.595, 6.42], [-6.199, 12.276, 6.42], [-1.447, 7.155, 6.42], [-6.199, 7.155, 6.42], [-10.951, 12.276, 6.42], [-1.447, 2.035, 6.42], [-11.865, 8.597, 7.186], [-2.361, 8.597, 7.186], [-7.113, 8.597, 7.186], [2.391, 3.477, 7.186], [-2.361, 3.477, 7.186], [-9.52, 11.157, 7.186], [-4.768, 6.037, 7.186], [-4.768, 11.157, 7.186], [-0.016, 0.916, 7.186], [-0.016, 6.037, 7.186], [-7.862, 10.417, 7.635], [-3.11, 5.297, 7.635], [-3.11, 10.417, 7.635], [-12.614, 10.417, 7.635], [1.642, 5.297, 7.635], [-8.772, 12.978, 7.635], [-4.019, 7.857, 7.635], [-8.772, 7.857, 7.635], [0.733, 2.736, 7.635], [0.733, 7.857, 7.635], [-5.49, 11.243, 8.912], [-0.738, 6.122, 8.912], [-5.49, 6.122, 8.912], [-10.242, 11.243, 8.912], [-0.738, 1.002, 8.912], [-11.143, 8.683, 8.912], [-1.639, 8.683, 8.912], [-6.391, 8.683, 8.912], [3.113, 3.562, 8.912], [-1.639, 3.562, 8.912], [-9.502, 13.032, 9.304], [-4.75, 7.911, 9.304], [-9.502, 7.911, 9.304], [0.002, 2.791, 9.304], [0.002, 7.911, 9.304], [-7.13, 10.471, 9.304], [-2.378, 5.351, 9.304], [-7.13, 5.351, 9.304], [-11.882, 10.471, 9.304], [2.374, 5.351, 9.304], [-8.048, 11.913, 9.998], [-3.296, 6.793, 9.998], [-8.048, 6.793, 9.998], [1.456, 1.672, 9.998], [1.456, 6.793, 9.998], [-8.584, 14.474, 9.998], [-3.832, 9.353, 9.998], [-8.584, 9.353, 9.998], [0.92, 4.233, 9.998], [-3.832, 4.233, 9.998], [-9.512, 10.799, 10.673], [-4.758, 5.667, 10.669], [-4.737, 10.796, 10.712], [0.004, 0.55, 10.711], [0.005, 5.683, 10.716], [-7.122, 13.36, 10.694], [-2.372, 8.236, 10.692], [-7.138, 8.233, 10.692], [2.367, 3.114, 10.715], [-2.368, 3.109, 10.687], [-10.241, 7.456, 11.08], [-0.73, 7.469, 11.085], [-5.494, 7.468, 11.07], [-10.239, 12.599, 11.083], [-0.726, 2.334, 11.084], [-11.141, 10.035, 11.074], [-6.409, 4.909, 11.066], [-6.379, 10.019, 11.083], [3.096, 4.904, 11.088], [-1.614, 4.897, 11.086], [-7.805, 13.457, 12.366], [-3.131, 8.324, 12.367], [-7.87, 8.27, 12.361], [1.598, 3.178, 12.418], [-3.042, 3.163, 12.342], [-8.748, 10.871, 12.302], [-4.005, 5.718, 12.301], [-4.046, 10.872, 12.416], [-13.539, 10.842, 12.412], [0.713, 5.764, 12.419], [-11.889, 10.061, 12.809], [-2.431, 10.128, 12.783], [-7.08, 10.155, 12.778], [2.348, 5.019, 12.797], [-2.346, 4.911, 12.805], [-9.423, 12.716, 12.775], [-4.768, 7.543, 12.777], [-9.519, 7.497, 12.803], [-0.048, 2.398, 12.823], [0.082, 7.585, 12.786], [-10.408, 8.998, 13.581], [-0.964, 8.982, 13.489], [-5.673, 8.953, 13.607], [-10.473, 14.074, 13.52], [-0.879, 3.861, 13.686], [-6.152, 11.551, 13.611], [-1.444, 6.417, 13.604], [-6.22, 6.407, 13.52], [-10.963, 11.513, 13.576], [-1.443, 1.29, 13.564], [-7.081, 13.022, 14.341], [-2.475, 7.89, 14.048], [-7.22, 7.918, 14.056], [2.262, 2.77, 14.107], [-2.337, 2.757, 14.39], [-9.369, 10.505, 13.987], [-4.648, 5.291, 13.957], [-4.772, 10.445, 14.449], [0.015, 0.136, 14.162], [0.062, 5.455, 14.269], [-12.721, 9.511, 14.557], [-3.16, 9.562, 14.578], [-7.852, 9.657, 14.392], [1.638, 4.57, 14.544], [-3.167, 4.434, 14.404], [-8.662, 12.147, 14.385], [-3.982, 6.955, 14.408], [-8.723, 7.079, 14.583], [0.739, 1.837, 14.581], [0.771, 7.153, 14.512], [-5.413, 15.08, 16.943], [-6.367, 17.789, 16.937], [-0.162, 10.886, 16.917], [-1.261, 13.554, 16.899], [-2.635, 16.212, 16.774], [-8.244, 14.159, 16.712], [4.999, 6.645, 16.73], [3.668, 9.282, 16.891], [2.602, 11.969, 16.917], [-3.042, 9.596, 16.709], [-4.177, 12.425, 16.688], [6.778, 10.191, 16.644], [0.658, 7.876, 16.676], [-7.319, 15.977, 16.824], [5.844, 8.444, 16.841], [-2.168, 11.638, 16.718], [-3.398, 14.305, 16.848], [-4.507, 16.992, 16.854], [4.034, 4.571, 16.525], [2.872, 7.409, 16.396], [1.766, 10.097, 16.901], [0.692, 12.803, 16.885], [-0.434, 15.48, 16.433], [-6.402, 13.128, 16.43], [4.59, 11.071, 16.595], [-1.128, 8.81, 16.644], [-6.289, 13.093, 18.773], [-7.424, 15.888, 18.894], [-1.133, 8.827, 18.811], [-2.295, 11.57, 18.828], [-3.349, 14.299, 18.871], [-4.386, 17.148, 18.884], [3.98, 4.575, 18.766], [2.842, 7.22, 18.8], [1.738, 9.927, 18.893], [0.7, 12.862, 18.904], [-0.41, 15.579, 18.793], [5.815, 8.472, 18.859], [4.744, 11.215, 18.806], [-5.372, 15.112, 18.859], [-6.433, 17.896, 18.858], [-0.238, 10.812, 18.848], [-1.329, 13.566, 18.838], [-2.445, 16.288, 18.776], [-8.279, 13.961, 18.789], [4.88, 6.51, 18.792], [3.772, 9.227, 18.829], [2.686, 11.987, 18.85], [-3.15, 9.644, 18.799], [-4.264, 12.37, 18.781], [6.716, 10.404, 18.747], [0.855, 8.021, 18.774], [-5.354, 15.137, 20.921], [-6.45, 17.894, 20.921], [-0.236, 10.804, 20.921], [-1.333, 13.562, 20.921], [-2.429, 16.319, 20.921], [-8.278, 13.956, 20.921], [4.882, 6.472, 20.921], [3.785, 9.229, 20.921], [2.688, 11.986, 20.921], [-3.16, 9.623, 20.921], [-4.257, 12.38, 20.921], [6.709, 10.411, 20.921], [0.861, 8.047, 20.921], [-7.364, 15.925, 20.921], [5.795, 8.441, 20.921], [-2.247, 11.592, 20.921], [-3.343, 14.349, 20.921], [-4.44, 17.107, 20.921], [3.968, 4.502, 20.921], [2.871, 7.26, 20.921], [1.774, 10.017, 20.921], [0.678, 12.774, 20.921], [-0.419, 15.531, 20.921], [-6.268, 13.168, 20.921], [4.699, 11.198, 20.921], [-1.15, 8.835, 20.921], [-6.268, 13.168, 23.034], [-7.364, 15.925, 23.034], [-1.15, 8.835, 23.034], [-2.247, 11.592, 23.034], [-3.343, 14.35, 23.034], [-4.44, 17.107, 23.034], [3.968, 4.502, 23.034], [2.871, 7.26, 23.034], [1.774, 10.017, 23.034], [0.678, 12.774, 23.034], [-0.419, 15.531, 23.034], [5.795, 8.441, 23.034], [4.699, 11.198, 23.034], [-5.354, 15.137, 23.034], [-6.45, 17.894, 23.034], [-0.236, 10.804, 23.034], [-1.333, 13.562, 23.034], [-2.429, 16.319, 23.034], [-8.278, 13.956, 23.034], [4.882, 6.472, 23.034], [3.785, 9.229, 23.034], [2.688, 11.986, 23.034], [-3.16, 9.623, 23.034], [-4.257, 12.38, 23.034], [6.709, 10.411, 23.034], [0.861, 8.047, 23.034]]}, "run_times": ["search of a film's placings with PET-MAD (254 atoms): 179 s on 16 vCPUs (Intel Xeon).", "r²SCAN+rVV10 relaxation of a slab, 5 runs (104 to 254 atoms): 79 to 1,140 s each on 16 vCPUs (AMD EPYC, Intel Xeon).", "r²SCAN+rVV10 levels of a slab (254 atoms): 181 s on 16 vCPUs (AMD EPYC)."]}